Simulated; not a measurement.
{"formula": "Ba8P5H", "space_group": "I-4", "property": "relaxed structure and formation energy", "method": {"name": "r²SCAN+rVV10", "program": "dft"}, "notes": ["A learned potential took the relaxation's first steps, and DFT finished it. No distortion of lower symmetry was looked for, except any that an order of spins or orbitals brings, so the crystal may be unstable against one.", "The hull is built from a list of measured and predicted phases of these elements, in the same method. Most of those were relaxed by a learned potential and then loosely by DFT, which in a few left the potential's cell as it was.", "A label such as Ba1 counts that element's sites, in the structure's order.", "The formation energy is relative to bcc Ba, black P (measured enthalpies usually start from red P or else from white P, which lies higher) and H₂ molecules.", "Our list of phases has no other structure of this formula, so none was compared.", "The gap in r²SCAN+rVV10 is typically 20 to 30% too narrow, by our tests."], "values": {"formation_energy_eV_per_atom": -1.206, "energy_above_hull_meV_per_atom": 7, "cohesive_energy_eV_per_atom": 3.91, "band_gap_eV": 1.52, "gap_is_direct": false, "least_direct_gap_eV": 1.55, "density_g_per_cm3": 4.58, "volume_Å3_per_atom": 32.47, "magnetic_order": "none", "dimensions_of_bonding": 3, "is_polar": false, "nearest_neighbours_Å": {"Ba–P": 3.13, "Ba–H": 3.24}, "neighbours": {"Ba1": "5 P at 3.13 to 3.58 Å and 1 H at 3.62 Å", "Ba2": "5 P at 3.19 to 3.51 Å and 1 H at 3.24 Å", "P1": "8 Ba (4 at 3.17 and 4 at 3.51 Å)", "P2": "8 Ba at 3.13 to 3.58 Å", "H": "8 Ba (4 at 3.24 and 4 at 3.62 Å)"}, "shortest_distances_of_other_pairs_Å": {"Ba–Ba": 3.69}, "lowest_mixture_of_other_formulas": [{"formula": "Ba5P3H", "space_group": "P6_3/mcm", "share_of_atoms": 0.643, "formation_energy_eV_per_atom": -1.187, "structure_is_by_analogy": true}, {"formula": "Ba3P2", "space_group": "I-42d", "share_of_atoms": 0.357, "formation_energy_eV_per_atom": -1.259, "structure_is_from": "the Materials Project"}], "energy_above_that_mixture_meV_per_atom": 7}, "structure": {"cell": {"a": 9.679, "c": 9.707}, "sites": [["Ba", "8g", 0.0679, 0.3132, 0.9336], ["Ba", "8g", 0.0727, 0.1783, 0.3065], ["P", "2a", 0, 0, 0], ["P", "8g", 0.1279, 0.2461, 0.6234], ["H", "2c", 0, 0.5, 0.25]], "relaxed_in": "r²SCAN+rVV10", "before_relaxation": {"source": "a calculated one, made by putting other elements into a structure from the Materials Project or the Crystallography Open Database and relaxing it with the learned potential PET-OMat", "space_group": "I-4", "cell": {"a": 9.825, "c": 9.846}, "sites": [["Ba", "8g", 0.065, 0.3079, 0.9289], ["Ba", "8g", 0.0676, 0.1828, 0.3111], ["P", "2a", 0, 0, 0], ["P", "8g", 0.1296, 0.2453, 0.6227], ["H", "2c", 0, 0.5, 0.25]]}}, "notes_on_the_results": {"notes": ["Through its 5 P and 1 H, each Ba shares faces with 5 Ba, edges with 6 Ba, and corners with 15 Ba (Ba–P/H–Ba 130 to 161°).", "The relaxed crystal is itself among the listed phases, one from Alexandria.", "No moments survive from a start with parallel spins.", "The band gap is indirect, from a point near k = (0.03, 0.11, 0) to a point near k = (0, 0, 0.11). At their nearest, the two edges' k-points lie 0.10 Å⁻¹ apart. The least direct gap lies at Γ. Here k is in the reciprocal axes of the conventional cell."], "on_the_method": {"known_error": "On compounds with a large volume per atom in our tests, it missed measured formation enthalpies by 0.06 eV per atom and volumes by 1.7% on average. Its competing phases and elements may have used any of our builds. Put on one zero, their energies agreed within 0.13 meV per atom in nine of ten, but about one magnetic run in fifty ended in another state."}}, "run_times": {"relaxation_and_ground_state": ["The learned potential PET-MAD, first guess at the structure, which DFT may not use (14 atoms): 13 s on 4 vCPUs (AMD EPYC).", "r²SCAN+rVV10 single point (14 atoms, 3×3×3 k-mesh, spin-polarised): 25 s on 4 vCPUs (Intel Xeon).", "r²SCAN+rVV10 relaxation, 2 runs (14 atoms): 9 s (96 k-points, 2 steps) and 10 s (3×3×3 k-mesh, 6 steps) on 16 vCPUs.", "r²SCAN+rVV10 single point with band energies, 2 runs (14 atoms, 3×3×3 k-mesh): 9 s (bands at 34 k-points) and 11 s (bands at 30 k-points) on 16 vCPUs (AMD EPYC).", "r²SCAN+rVV10 single point with band energies (14 atoms, 3×3×3 k-mesh, bands at 3 k-points): 13 s on 4 vCPUs (Intel Xeon).", "Together these used 14 vCPU-minutes."]}}